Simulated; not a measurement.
{"formula": "YRh2Sb", "space_group": "P2_1/m", "property": "optical response and colour of a metal", "method": {"name": "r²SCAN", "program": "dft", "known_error": "In our tests on 21 metals, its reflectance near 633 nm missed the measured one by 4 percentage points in the median, but by 19 to 28 in copper, TiN and AuAl₂, and in an earlier test by 38 in VN."}, "notes": ["The spectrum is that of independent particles, without local fields or spin–orbit coupling. The free electrons' damping isn't calculated, but taken as 0.1 eV. The transitions between bands are smeared by 0.1 eV, and their lifetimes, which would smooth peaks and dips, are left out.", "A reflectance is a flat surface's at normal incidence, and the colour is that of its mirror reflection in daylight. They and ε are means over polarisations. The film is free-standing and has that mean ε, and the sunlight is AM1.5G. The sphere is far smaller than the wavelength, and a value for a range is a mean over photon energy.", "The lowest plasmon is taken as the first energy at which ε₁ rises through zero with an ε₂ under 2, or under 5 if that zero is sharp. The strongest peak of energy loss can lie far higher. Over 8 eV ε₁ often grazes zero, so the plasmon can be many eV wide, and another zero could have counted. Its energy hasn't been tested against measurement."], "structure": {"cell": {"a": 5.236, "b": 4.585, "c": 6.366, "beta": 97.71}, "sites": [["Y", "2e", 0.1833, 0.25, 0.2189], ["Rh", "2e", 0.6623, 0.25, 0.0514], ["Rh", "2e", 0.686, 0.25, 0.5007], ["Sb", "2e", 0.2774, 0.25, 0.7218]], "relaxed_in": "r²SCAN", "starting_structure": "a calculated one from the Alexandria database"}, "values": {"unscreened_plasma_energy_of_free_electrons_eV": 4.01, "least_unscreened_plasma_energy_over_polarisations_eV": 2.64, "polarisation_of_plasmon_and_onset": "in the direction in which the crystal conducts best", "lowest_plasmon_eV": 13.11, "interband_onset_eV": null, "reflectance_percent": {"450 nm": 44, "550 nm": 46, "633 nm": 47, "650 nm": 47}, "permittivity_at_633_nm": {"ε1": 3.4, "ε2": 16}, "interband_ε2": {"0.5 eV": 50, "0.75 eV": 21, "1 eV": 19, "1.25 eV": 21, "1.5 eV": 18, "2 eV": 15, "3 eV": 12, "5 eV": 9.2}, "colour_CIELAB": {"L*": 74, "a*": 0, "b*": 2, "C*": 2}, "sunlight_absorbed_by_an_opaque_piece_percent": 48, "daylight_through_a_10_nm_film_percent": 29, "width_of_hyperbolic_range_eV": 0.0, "absorption_of_a_small_sphere_in_water_um2_per_um3": {"400 to 700 nm": 15, "700 to 1350 nm": 6.5}, "mean_interband_ε2_from_800_to_2500_nm": 23}, "ground_state": {"method": "r²SCAN", "program": "dft", "energy_above_hull_meV_per_atom": 74, "magnetic_order": "none"}, "notes_on_the_results": {"notes": ["The free electrons' plasma energy is 4.01 eV (5.6 along b, 3.1 at 25° from a and 2.6 at 17° from c). The plasmon is given for light polarised in the direction in which the crystal conducts best. That polarisation's ε₁ first rises through zero at 1.88 eV, but with an ε₂ of 13 that is too damped to count as a plasmon. The lowest zero that is sharp, or has little loss, is the plasmon at 13.11 eV.", "For light polarised in the direction in which the crystal conducts best, the ε₂ of the transitions between bands is already over 1 at 0.3 eV, the lowest energy that is looked at, so no onset is given. A clear window, in which it stays under 1 just above the plasmon, is looked for only where the plasmon lies under 5 eV.", "At 633 nm, depending on the polarisation, the reflectance runs from 43 to 51%, a contrast of 8 points.", "The absorption of a small sphere of it in water has no strong, clear peak between 0.5 and 5 eV, but rises to 50 μm² per μm³ by 5 eV. The sphere's plasmon needs ε₁ near −3.5 and a small ε₂.", "From 4.58 eV to 6.29 eV, ε₁ is negative for one polarisation and positive for another, and that is the widest of several such stretches. But to count as hyperbolic it has to be larger in size than ε₂ in both, and no such range is 0.05 eV wide. Within that stretch it comes nearest at 5.76 eV, where ε is −1.4 + 8.0i at 22° from c and 0.74 + 7.7i at 14° from a."]}, "run_times": {"this_property": ["r²SCAN single point with independent-particle optics (8 atoms, 420 k-points, 210-point k-mesh for the optics, 137 bands, k·p interpolation between the k-points): 3.1 min on 4 vCPUs (Intel Xeon)."]}}